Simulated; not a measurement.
{"formula": "GeS2", "space_group": "Fdd2", "property": "Bader charges", "method": {"name": "r²SCAN+rVV10, with Bader's analysis of the density", "program": "our DFT code", "known_error": "In our tests on over 100 crystals, our DFT code's and VASP's mean charges of an element differed by 0.01 e in the median, and by about 0.3 e at most, in perchlorates, where our DFT code's match a calculation with all the electrons."}, "notes": ["A Bader charge is not an oxidation state: in a salt it's usually smaller, and in an alloy it also counts how the atoms share the space.", "Our own script averages the atoms' charges, and gives any maximum of the density on a bond between two like atoms of a non-metal or metalloid to those atoms.", "The remaining notes are on the crystal's structure and ground state.", "The gap in r²SCAN+rVV10 is typically 20 to 30% too narrow, by our tests."], "structure": {"cell": {"a": 11.762, "b": 22.525, "c": 6.885}, "sites": [["Ge", "8a", 0, 0, 0], ["Ge", "16b", 0.1243, 0.1124, 0.2664], ["S", "16b", 0.0497, 0.4258, 0.3032], ["S", "16b", 0.0595, 0.3716, 0.8174], ["S", "16b", 0.0907, 0.2712, 0.4115]], "relaxed_in": "r²SCAN+rVV10", "starting_structure": "a calculated one from the Materials Project"}, "values": {"mean_charges_e": {"Ge": 1.42, "S": -0.71}, "mean_basin_volumes_Å3": {"Ge": 12.5, "S": 31.0}}, "ground_state": {"method": "r²SCAN+rVV10", "program": "our DFT code", "energy_above_hull_meV_per_atom": 6, "magnetic_order": "none"}, "notes_on_the_results": {"notes": ["The remaining notes are on the crystal's structure and ground state.", "The crystal's relaxation began in space group P1 with 18 atoms in the primitive cell, and ended within 0.03 Å of the higher symmetry of space group Fdd2.", "The crystal lies 6 meV per atom above another structure of this formula, a measured one (COD 1528803) in space group I-42d."]}, "run_times": {"this_property": ["Our DFT code, r²SCAN+rVV10 single point with Bader charges (18 atoms, 108 k-points): 35 s on 16 vCPUs (AMD EPYC)."]}}